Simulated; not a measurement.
{"formula": "C6H4B2O4", "space_group": "Pbca", "property": "refractive index and optical absorption", "method": {"name": "r²SCAN+rVV10 by independent particles, moved to HSE06's gap, without excitons, local fields, phonons or spin–orbit coupling", "program": "dft", "known_error": "In our tests on three crystals of molecules or rare-gas atoms the refractive index was 6 to 9% too high, partly because their relaxed cells are denser than the measured ones."}, "notes": ["Local fields, which are strong in a molecule or a molecular ion, would lower the index most along its bonds, and can halve the birefringence, though they hardly changed a carbonate's.", "The onsets rest on HSE06's gap, which is too narrow in such crystals, and leave out excitons, which lower a real edge and so take back much of that error, or reverse it. In our two tests, that gap lay 0.3 and 0.4 eV above the measured edge of absorption.", "Coordinates of k are in the reciprocal axes of the conventional cell.", "The remaining notes are on the crystal's structure and ground state.", "In a crystal of molecules, the gap in r²SCAN+rVV10 was typically 35 to 45% narrower than by G₀W₀ in our tests."], "structure": {"cell": {"a": 5.165, "b": 11.836, "c": 10.325}, "sites": [["C", "8c", 0.0384, 0.0768, 0.0946], ["C", "8c", 0.1653, 0.5883, 0.493], ["C", "8c", 0.2135, 0.5118, 0.5917], ["H", "8c", 0.1273, 0.0199, 0.6591], ["H", "8c", 0.2174, 0.6756, 0.819], ["B", "8c", 0.1684, 0.7346, 0.3623], ["O", "8c", 0.0354, 0.1669, 0.1785], ["O", "8c", 0.2017, 0.1861, 0.4657]], "relaxed_in": "r²SCAN+rVV10", "starting_structure": "a measured one from the Crystallography Open Database"}, "values": {"refractive_index_at_long_wavelengths": 1.76, "electronic_permittivity": 3.09, "refractive_index_at_589_nm": 1.8, "refractive_index_at_589_nm_by_polarisation": {"along a": 1.75, "along b": 1.89, "along c": 1.77}, "birefringence_at_long_wavelengths": 0.124, "birefringence_at_589_nm": 0.142, "abbe_number": 23, "onset_of_direct_absorption_at_1_per_μm_eV": 4.8, "onset_above_band_gap_eV": 0.01, "onset_of_direct_absorption_at_10_per_μm_eV": 4.8, "direct_absorption_at_589_nm_per_μm": 0, "efficiency_of_an_ideal_solar_cell_0.5_μm_thick_by_direct_absorption_percent": 0.0}, "ground_state": {"method": "r²SCAN+rVV10", "program": "dft", "energy_above_hull_meV_per_atom": 430, "magnetic_order": "none"}, "notes_on_the_results": {"notes": ["Every transition is moved up by 0.80 eV, which makes the least direct gap 4.80 eV, as in HSE06. That is also its band gap.", "The transition across r²SCAN+rVV10's least direct gap, at a point near k = (0.3, 0, 0), is weak: its Kane energy 2|p|²/m is 0.86 eV, as a mean over polarisations (0.12 along a, 2.5 along b and 0.00 along c). That is summed over the 2 transitions within about 0.03 eV of the lowest. The first transition at that point whose mean Kane energy is 1 eV or more lies 0.09 eV higher. But absorption is strong just above that gap, so the transition across the least direct gap doesn't describe the edge.", "Up to 12 eV, the mean ε₂, smoothed by 0.1 eV, has 5 peaks, of which the lowest in energy and the most prominent are 6.0 at 4.9 eV, 6.5 at 5.9 eV, 4.6 at 6.8 eV and 2.3 at 10.4 eV.", "The remaining notes are on the crystal's structure and ground state.", "Its volume ends 6% smaller than in the measured structure from which it began. The calculation leaves out thermal and zero-point expansion."]}, "run_times": {"this_property": ["HSE06 single point with band energies (64 atoms, 8 k-points, bands at 7 k-points): 33 s on 16 vCPUs (AMD EPYC).", "r²SCAN+rVV10 single point with independent-particle optics (64 atoms, 36 k-points, 18-point k-mesh for the optics, 270 bands, k·p interpolation between the k-points): 90 s on 16 vCPUs (AMD EPYC).", "r²SCAN+rVV10 single point with independent-particle optics (64 atoms, 36 k-points, 1 k-point for the optics, 96 empty bands): 32 s on 16 vCPUs (AMD EPYC).", "Together these used 41 vCPU-minutes."]}}